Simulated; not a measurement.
{"formula": "Y6NiAs2", "space_group": "P-62m", "property": "magnetic ground state among collinear orders", "method": {"name": "r²SCAN", "program": "dft", "known_error": "On metals with no moment on V to Ni or in an f shell in our tests, it told rightly whether a magnet has a net moment or is an antiferromagnet in 4 of 7, gave moments to 7 of 18 that have no magnetic order, and made weak magnets' moments several times too large. Its competing phases and elements may have used any of our builds. Put on one zero, their energies agreed within 0.13 meV per atom in nine of ten, but about one magnetic run in fifty ended in another state."}, "notes": ["The moments are spins alone, and a site's is that within a sphere whose radius is about 0.4 of its atom's shortest bond.", "A label such as Y1 counts that element's sites, in the structure's order.", "The polarisation is averaged over about 0.1 eV.", "Moments that are too large can reverse the polarisation's sign, as they do in iron.", "In our tests r²SCAN made most magnetic metals' net moments too large, a few by over half. A weak moment can be several times too large, and even a large one may not be real."], "caution": "Some of these results are doubtful; see the notes after them.", "values": {"magnetic_order": "ferromagnetic", "kind_of_order_is_decided_in_this_method": true, "net_moment_μB_per_formula_unit": 4.51, "magnetisation_T": 0.24, "site_moments_μB": {"Y1": 0.39, "Y2": 0.21, "Ni": 0.22}, "spin_polarisation_at_fermi_level_percent": 56, "list_of_orders": [{"order": "parallel spins", "energy_meV_per_magnetic_atom": 0}, {"order": "no moments", "energy_meV_per_magnetic_atom": 63}]}, "structure": {"cell": {"a": 7.988, "c": 4.028}, "sites": [["Y", "3f", 0.4123, 0, 0], ["Y", "3g", 0.7552, 0, 0.5], ["Ni", "1a", 0, 0, 0], ["As", "2d", "1/3", "2/3", 0.5]], "relaxed_in": "r²SCAN", "starting_structure": "a calculated one from the Alexandria database"}, "ground_state": {"method": "r²SCAN", "program": "dft", "energy_above_hull_meV_per_atom": 88}, "notes_on_the_results": {"notes": ["By their coarse meshes of k-points, the list's energies can be several meV off.", "This is the lowest state found from seven collinear starts. The list's distances and energies, per Y or Ni atom, are from rougher runs with fewer k-points, on the structure relaxed from parallel spins. With the two compared states relaxed and with the full k-points, the best other state lies 60 meV per Y or Ni atom higher."]}}